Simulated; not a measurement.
{"material": "amorphous SiO₂/largely crystalline HfO₂ with an oxide layer of Eu", "family": "dipole layers between amorphous silica and largely crystalline hafnia", "design": {"dopant": "Eu", "codopant": null, "share": 50}, "added_cations_1e14_per_cm2": {"Eu": 7.26}, "method": "Learned potentials made this structure. NEP89 quenched the two films, and PET-MAD relaxed them, and then, with every mass set to 25 u, melted the middle of the stack at 5000 K, held it at 3200 K for 4.5 ps, cooled it to 1400 K in 9 ps and then to 100 K, and relaxed it. r²SCAN in VASP at 420 eV (PAW, Γ point, dipole correction) then relaxed it for up to 12 steps, towards 0.12 eV/Å. Atoms tagged 0 stayed where the potentials put them, and those tagged 2 moved as one body. A threshold shift is the vacuum step of a blank, which is the same stack with a layer of HfO₂, less this stack's. The learned potential is poor for open 4f shells, so it melted Y in place of Eu, and only the DFT relaxation tells the two apart. There Eu is trivalent, with its 4f electrons held in the core, so their levels are left out of the gap. Our DFT code has no PAW file of Eu, Gd or Yb with 4f in the core, so VASP calculated these cells. The undoped ones are our DFT code's.", "check_against_measurements": "This method missed its check: for six elements, differences between mean shifts were 0.32 V off, where 0.25 was allowed and predicting no change gives 0.44. That supports a large change's direction, and not its size. The other quantities are unchecked. No measured shift was compared for Eu.", "limits": "There is no silicon channel, gate metal or fixed charge, and the layer was put at the interface by hand. The potentials have no explicit long-range electrostatics. PET-MAD's energies favour large dipoles more than r²SCAN's do, so it probably exaggerates differences between layers. The slab's free faces can set its gap. The melt's height is fixed by an assumed volume for each oxide, which the added thickness mostly repeats.", "note": "This is one small glass. Its step scatters from glass to glass by 0.6 to 1.2 V, depending on the layer, so only the mean of many is a prediction. A state's shares are of its weight inside VASP's PAW spheres, and another division would give other shares.", "zero_of_the_shifts": "The blank only adds HfO₂ to HfO₂, which should shift nothing, yet its vacuum step lies 0.26 ± 0.05 V from that of the stack with no layer, for an unknown cause. So the zero of these shifts is unsure by about that much, and those from the blank were mostly more negative than the measured ones.", "threshold_shift_of_all_cells_V": {"mean": -0.406, "standard_error": 0.071, "cells": 128, "mean_from_the_stack_with_no_layer": -0.141}, "r2SCAN": {"vacuum_step_hafnia_less_silica_eV": -1.257, "slab_gap_eV": 3.798, "highest_filled_state_shares": {"O": 0.89, "Si": 0.0, "Hf": 0.01, "Eu": 0.1}, "lowest_empty_state_shares": {"O": 0.15, "Si": 0.0, "Hf": 0.81, "Eu": 0.04}, "threshold_shift_V": -0.598, "largest_force_left_eV_per_angstrom": 0.112, "dopants": {"Eu": {"effective_coordination_number": 5.17, "oxygen_bond_angstrom": 2.298, "share_of_its_oxygens_on_Si": 0.61, "share_of_its_oxygens_on_Hf": 0.52}}, "Si_O_Si_bridges": 39, "oxygens_on_one_Si": 18, "O_O_bonds": 0}, "structure_from_the_learned_potentials": {"cell_angstrom": [10.5, 10.5, 29.0], "elements": "O O O O O O O O O O Si O O Si O Si O Si Si Si O O Si O Si Si O O O O O O O O O Si Si Si Si O O O O Si Si Si Si O O O O O O Si O Si Si Si O Si Si O O O Si O O O O O O O Hf O O Hf O O O Hf Hf O Hf O Hf Hf Hf Hf O Hf O O Hf O O O Hf Hf Hf O O O O O O O O O O O O Hf Hf O Hf Hf O O O Hf O O Hf O O O O O Hf O O O O O O Hf O O Hf O O O O Hf Eu O O O O Eu O O Eu O Eu O O Eu O Eu Eu Eu O O", "tags": "00000010100110011001011100111000000101111111001101010010101110101011111111121122221111221121212211222221111222121122121111112121212212212211222211111111111111111111", "positions_angstrom": [[5.554, 1.892, 6.166], [6.562, 4.452, 5.658], [10.26, 9.547, 7.603], [0.335, 1.472, 8.722], [4.855, 10.169, 7.53], [3.696, 0.195, 5.19], [9.57, 3.992, 11.774], [0.95, 10.071, 5.276], [3.096, 8.285, 15.801], [6.982, 8.707, 7.631], [5.445, 3.518, 6.46], [3.156, 8.862, 18.168], [4.196, 0.509, 11.413], [2.313, 3.588, 6.094], [0.058, 5.784, 7.869], [3.38, 7.769, 9.46], [2.442, 8.521, 12.834], [0.138, 5.9, 6.254], [1.889, 1.726, 8.326], [4.204, 5.379, 13.6], [4.656, 7.613, 8.435], [1.535, 4.718, 9.841], [1.99, 8.656, 16.952], [8.11, 3.678, 9.417], [2.177, 0.62, 5.65], [10.296, 10.442, 8.932], [9.035, 1.67, 11.329], [1.811, 0.515, 12.07], [8.822, 9.536, 12.113], [8.821, 9.131, 5.573], [3.919, 3.954, 6.002], [5.776, 3.847, 8.05], [0.394, 7.495, 5.904], [2.238, 0.575, 7.258], [6.264, 9.827, 5.39], [5.539, 10.152, 11.336], [7.304, 8.705, 6.018], [2.724, 0.227, 10.697], [0.997, 6.063, 9.174], [7.436, 5.941, 12.469], [8.739, 10.405, 9.496], [2.708, 5.825, 13.016], [2.189, 7.067, 8.659], [3.381, 7.298, 12.474], [7.601, 5.665, 6.1], [6.919, 4.729, 8.854], [8.375, 0.182, 11.043], [4.679, 6.972, 13.467], [7.612, 5.646, 7.722], [7.142, 3.374, 11.8], [9.173, 5.46, 5.653], [3.076, 9.306, 9.914], [2.057, 3.175, 7.641], [10.387, 9.056, 6.06], [0.671, 9.851, 10.154], [5.102, 0.3, 6.046], [8.649, 5.92, 13.631], [5.566, 8.991, 8.396], [0.342, 6.846, 10.474], [1.742, 1.72, 13.198], [8.524, 3.188, 10.9], [7.103, 7.134, 5.563], [8.974, 1.902, 15.872], [1.957, 2.213, 5.227], [6.467, 4.866, 11.74], [1.336, 4.87, 5.744], [5.793, 9.319, 9.964], [4.36, 4.727, 15.035], [3.695, 7.059, 10.912], [6.291, 5.368, 10.199], [2.71, 1.475, 9.672], [6.845, 0.591, 11.366], [1.54, 5.257, 17.248], [1.575, 1.825, 20.214], [8.343, 7.21, 20.11], [1.391, 7.284, 22.278], [8.53, 2.141, 20.086], [7.908, 6.824, 14.798], [8.391, 5.919, 23.754], [10.141, 4.619, 23.383], [4.894, 2.035, 22.281], [4.894, 5.916, 23.75], [9.048, 3.567, 18.56], [2.906, 1.175, 18.144], [3.09, 2.843, 19.194], [6.965, 1.403, 16.218], [6.639, 9.868, 23.38], [6.644, 4.623, 23.381], [1.125, 9.947, 16.558], [6.667, 10.074, 19.616], [6.64, 8.396, 21.988], [4.653, 3.094, 17.578], [1.39, 2.034, 22.282], [7.437, 3.327, 17.389], [1.39, 8.724, 23.803], [8.389, 0.666, 23.757], [4.86, 7.808, 17.199], [10.161, 0.766, 19.722], [10.139, 9.87, 23.381], [3.142, 3.145, 21.996], [10.141, 3.146, 21.995], [8.388, 8.725, 23.8], [4.895, 3.476, 23.807], [8.61, 4.453, 14.367], [4.802, 9.819, 20.096], [6.586, 1.037, 18.27], [4.87, 7.1, 20.146], [4.888, 0.666, 23.753], [10.141, 8.395, 21.991], [3.141, 8.397, 21.991], [6.367, 8.462, 18.46], [8.391, 7.284, 22.276], [3.222, 6.048, 19.715], [10.091, 5.032, 17.74], [4.89, 7.284, 22.276], [3.142, 4.619, 23.383], [4.716, 1.97, 20.147], [1.392, 5.915, 23.751], [0.276, 1.601, 13.918], [6.662, 6.401, 19.522], [1.537, 7.079, 20.161], [3.341, 6.234, 17.655], [2.981, 10.369, 19.668], [6.171, 2.934, 15.154], [8.392, 3.476, 23.807], [10.333, 2.052, 18.174], [10.138, 5.867, 21.795], [4.606, 4.457, 19.683], [8.391, 2.033, 22.283], [1.924, 4.507, 19.044], [1.39, 3.473, 23.81], [3.134, 0.618, 21.796], [6.099, 6.14, 17.507], [3.141, 5.868, 21.796], [10.137, 0.617, 21.798], [4.074, 2.675, 15.714], [4.891, 8.724, 23.804], [6.638, 0.618, 21.796], [6.054, 3.089, 19.078], [1.01, 9.741, 19.616], [1.388, 0.665, 23.755], [6.643, 5.868, 21.793], [6.644, 3.146, 21.994], [3.14, 9.871, 23.381], [10.255, 7.947, 19.288], [7.472, 4.543, 19.535], [2.075, 3.506, 16.355], [2.046, 3.175, 12.679], [5.053, 4.608, 12.472], [0.977, 4.878, 11.849], [5.659, 8.627, 15.592], [7.468, 0.336, 14.577], [7.201, 8.799, 13.997], [4.924, 0.848, 15.809], [3.999, 9.803, 14.484], [5.493, 9.3, 12.724], [8.803, 9.833, 19.413], [0.302, 8.488, 11.83], [0.964, 7.404, 17.304], [0.678, 1.518, 16.175], [8.709, 2.288, 13.75], [6.867, 4.924, 15.836], [10.017, 6.577, 13.088], [2.76, 1.363, 14.498]]}, "structure_after_r2SCAN": {"cell_angstrom": [10.5, 10.5, 29.0], "elements": "O O O O O O O O O O Si O O Si O Si O Si Si Si O O Si O Si Si O O O O O O O O O Si Si Si Si O O O O Si Si Si Si O O O O O O Si O Si Si Si O Si Si O O O Si O O O O O O O Hf O O Hf O O O Hf Hf O Hf O Hf Hf Hf Hf O Hf O O Hf O O O Hf Hf Hf O O O O O O O O O O O O Hf Hf O Hf Hf O O O Hf O O Hf O O O O O Hf O O O O O O Hf O O Hf O O O O Hf Eu O O O O Eu O O Eu O Eu O O Eu O Eu Eu Eu O O", "tags": "00000010100110011001011100111000000101111111001101010010101110101011111111121122221111221121212211222221111222121122121111112121212212212211222211111111111111111111", "positions_angstrom": [[5.554, 1.892, 6.166], [6.562, 4.452, 5.658], [10.26, 9.547, 7.603], [0.335, 1.472, 8.722], [4.855, 10.169, 7.53], [3.696, 0.195, 5.19], [9.634, 4.055, 11.647], [0.95, 10.071, 5.276], [3.178, 8.277, 15.743], [6.982, 8.707, 7.631], [5.445, 3.518, 6.46], [3.186, 9.005, 18.077], [4.268, 0.581, 11.386], [2.313, 3.588, 6.094], [0.058, 5.784, 7.869], [3.374, 7.786, 9.455], [2.573, 8.54, 12.854], [0.138, 5.9, 6.254], [1.889, 1.726, 8.326], [4.322, 5.391, 13.603], [4.656, 7.613, 8.435], [1.648, 4.793, 9.78], [2.059, 8.711, 16.852], [8.107, 3.661, 9.363], [2.177, 0.62, 5.65], [10.296, 10.442, 8.932], [9.104, 1.692, 11.252], [1.887, 0.507, 12.088], [8.887, 9.602, 12.113], [8.821, 9.131, 5.573], [3.919, 3.954, 6.002], [5.776, 3.847, 8.05], [0.394, 7.495, 5.904], [2.238, 0.575, 7.258], [6.264, 9.827, 5.39], [5.589, 10.191, 11.308], [7.304, 8.705, 6.018], [2.793, 0.258, 10.707], [1.014, 6.112, 9.147], [7.503, 5.933, 12.493], [8.732, 10.405, 9.468], [2.815, 5.865, 13.096], [2.159, 7.166, 8.625], [3.494, 7.309, 12.479], [7.601, 5.665, 6.1], [6.919, 4.729, 8.854], [8.423, 0.213, 11.017], [4.842, 6.969, 13.401], [7.612, 5.646, 7.722], [7.222, 3.381, 11.775], [9.173, 5.46, 5.653], [3.111, 9.321, 9.956], [2.057, 3.175, 7.641], [10.387, 9.056, 6.06], [0.673, 9.856, 10.146], [5.102, 0.3, 6.046], [8.726, 5.879, 13.652], [5.566, 8.991, 8.396], [0.355, 6.865, 10.456], [1.842, 1.772, 13.164], [8.587, 3.207, 10.835], [7.103, 7.134, 5.563], [9.005, 1.806, 15.858], [1.957, 2.213, 5.227], [6.537, 4.866, 11.739], [1.336, 4.87, 5.744], [5.829, 9.355, 9.946], [4.513, 4.751, 15.04], [3.662, 7.032, 10.895], [6.342, 5.39, 10.208], [2.718, 1.485, 9.667], [6.901, 0.622, 11.381], [1.591, 5.368, 17.175], [1.649, 1.948, 20.121], [8.344, 7.335, 20.058], [1.422, 7.407, 22.189], [8.567, 2.274, 20.039], [7.987, 6.764, 14.835], [8.422, 6.041, 23.665], [10.172, 4.742, 23.294], [4.925, 2.158, 22.192], [4.925, 6.038, 23.662], [9.11, 3.697, 18.548], [2.897, 1.345, 17.98], [3.14, 2.994, 19.078], [7.017, 1.378, 16.245], [6.67, 9.99, 23.291], [6.675, 4.745, 23.292], [1.197, 9.976, 16.39], [6.682, 10.126, 19.615], [6.671, 8.518, 21.9], [4.767, 3.188, 17.547], [1.421, 2.156, 22.194], [7.527, 3.324, 17.386], [1.421, 8.847, 23.714], [8.42, 0.789, 23.669], [4.902, 7.884, 17.172], [10.189, 0.882, 19.654], [10.17, 9.992, 23.292], [3.173, 3.267, 21.908], [10.172, 3.268, 21.906], [8.419, 8.847, 23.712], [4.926, 3.598, 23.719], [8.69, 4.397, 14.338], [4.804, 9.929, 20.02], [6.608, 1.096, 18.302], [4.893, 7.21, 20.079], [4.919, 0.788, 23.664], [10.172, 8.518, 21.902], [3.172, 8.519, 21.902], [6.404, 8.55, 18.429], [8.422, 7.406, 22.187], [3.255, 6.152, 19.658], [10.15, 5.139, 17.686], [4.921, 7.406, 22.188], [3.173, 4.742, 23.294], [4.702, 2.072, 20.062], [1.423, 6.037, 23.663], [0.364, 1.739, 13.856], [6.678, 6.499, 19.474], [1.593, 7.214, 20.094], [3.377, 6.343, 17.618], [3.014, 10.539, 19.544], [6.235, 2.867, 15.128], [8.423, 3.599, 23.719], [10.36, 2.19, 18.139], [10.17, 5.989, 21.707], [4.65, 4.557, 19.618], [8.422, 2.155, 22.194], [1.968, 4.638, 18.985], [1.422, 3.596, 23.722], [3.165, 0.74, 21.708], [6.117, 6.23, 17.49], [3.172, 5.991, 21.708], [10.168, 0.74, 21.709], [4.165, 2.676, 15.726], [4.922, 8.846, 23.715], [6.669, 0.74, 21.708], [6.126, 3.164, 19.055], [1.057, 9.895, 19.512], [1.419, 0.787, 23.666], [6.674, 5.99, 21.704], [6.675, 3.269, 21.905], [3.171, 9.993, 23.292], [10.276, 8.047, 19.17], [7.508, 4.66, 19.454], [2.188, 3.638, 16.323], [2.246, 3.173, 12.574], [5.127, 4.586, 12.468], [1.088, 4.888, 11.827], [5.724, 8.635, 15.564], [7.44, 0.293, 14.599], [7.275, 8.733, 13.935], [4.963, 0.86, 15.898], [4.059, 9.86, 14.435], [5.522, 9.292, 12.653], [8.836, 9.972, 19.337], [0.392, 8.506, 11.877], [1.022, 7.474, 17.205], [0.781, 1.6, 16.158], [8.676, 2.209, 13.711], [6.877, 4.928, 15.839], [10.089, 6.561, 13.135], [2.849, 1.441, 14.474]]}, "run_times": ["melt and quench of 2 cells with the learned potential PET-MAD, 64 runs (164 atoms): 2,331 to 5,099 s each on 4 vCPUs (AMD EPYC, Intel Xeon).", "r²SCAN relaxation in VASP, 128 runs (164 atoms): 930 to 4,250 s each on 16 vCPUs (AMD EPYC, Intel Xeon).", "HSE06 single point in VASP, 4 runs (164 atoms): 1,273 to 1,551 s each on 16 vCPUs (AMD EPYC)."]}